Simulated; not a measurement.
{"formula": "MgSeO4", "space_group": "Cmcm", "property": "Seebeck coefficient against doping and temperature", "of": {"carriers": "holes"}, "method": {"name": "Boltzmann equation at a constant relaxation time, on HSE06's bands with spin–orbit coupling, as our own script fitted them to its levels and r²SCAN's", "program": "The DFT code and BoltzTraP2 26.3.1"}, "notes": ["BoltzTraP2 interpolated the bands from 173 k-points that symmetry leaves distinct, and misses further points near the edges by about 1 meV.", "Each mass is that of one parabolic band with as many holes and the same conductivity or Seebeck coefficient.", "The values without an axis are for grains of all orientations side by side.", "While one sign of carrier conducts, the coefficient depends on how the relaxation time changes with energy, and not on its length. The second set of values has scattering in proportion to the density of states, which in doped crystals missed measurements by more, nearly always falling short, and sometimes had the wrong sign.", "Doping only moves the Fermi level in the static crystal's bands, which is crude at 10²¹ per cm³. Phonon drag and polarons are left out, and whether the crystal can be so doped or so heated isn't calculated.", "The remaining notes are on the crystal's structure and ground state.", "The gap in r²SCAN is typically 20 to 30% too narrow, by our tests."], "caution": "Some of these results are doubtful; see the notes after them.", "values": {"net_doping_per_cm3": [1e+18, 1e+19, 1e+20, 1e+21], "seebeck_coefficient_microvolt_per_K": {"300 K": [653, 456, 266, 129], "600 K": [775, 577, 381, 198], "900 K": [824, 626, 428, 234]}, "seebeck_coefficient_with_scattering_by_density_of_states_microvolt_per_K": {"300 K": [573, 375, 186, 46], "600 K": [690, 492, 297, 134], "900 K": [761, 563, 366, 185]}, "seebeck_coefficient_by_axis_microvolt_per_K": {"a": {"300 K": [659, 462, 273, 137], "600 K": [784, 586, 390, 206], "900 K": [830, 632, 434, 239]}, "b": {"300 K": [645, 448, 258, 130], "600 K": [774, 576, 380, 200], "900 K": [828, 630, 433, 240]}, "c": {"300 K": [639, 441, 249, 98], "600 K": [739, 541, 345, 162], "900 K": [791, 593, 396, 204]}}, "conductivity_over_relaxation_time_1e18_per_ohm_m_s": {"300 K": [0.012, 0.12, 1.2, 11], "600 K": [0.01, 0.1, 1.0, 9.7], "900 K": [0.0092, 0.092, 0.92, 8.8]}, "conductivity_over_relaxation_time_by_axis_1e18_per_ohm_m_s": {"a": {"300 K": [0.025, 0.25, 2.5, 23], "600 K": [0.023, 0.23, 2.3, 22], "900 K": [0.021, 0.21, 2.1, 21]}, "b": {"300 K": [0.0032, 0.032, 0.31, 2.6], "600 K": [0.0026, 0.026, 0.26, 2.4], "900 K": [0.0024, 0.024, 0.23, 2.3]}, "c": {"300 K": [0.0081, 0.081, 0.79, 6.0], "600 K": [0.0056, 0.056, 0.54, 4.6], "900 K": [0.0042, 0.042, 0.41, 3.7]}}, "fermi_level_below_the_valence_band_top_eV": {"300 K": [-0.13, -0.07, 0.0, 0.09], "600 K": [-0.32, -0.21, -0.08, 0.05], "900 K": [-0.55, -0.37, -0.19, 0.01]}, "conductivity_mass_in_electron_masses": {"300 K": [2.3, 2.3, 2.4, 2.7], "600 K": [2.7, 2.7, 2.7, 2.9], "900 K": [3.1, 3.1, 3.1, 3.2]}, "seebeck_mass_in_electron_masses": {"300 K": [3.5, 3.5, 3.6, 5.0], "600 K": [4.4, 4.4, 4.5, 4.7], "900 K": [4.3, 4.3, 4.3, 4.3]}, "highest_power_factor_over_relaxation_time_1e10_W_per_m_K2_s": {"300 K": 18, "600 K": 38, "900 K": 48}, "doping_at_that_power_factor_per_cm3": {"300 K": 1e+21, "600 K": 1e+21, "900 K": 1e+21}, "seebeck_coefficient_at_that_power_factor_microvolt_per_K": {"300 K": 129, "600 K": 198, "900 K": 234}, "gap_of_these_bands_eV": 5.34}, "structure": {"cell": {"a": 5.441, "b": 8.197, "c": 6.504}, "sites": [["Mg", "4a", 0, 0, 0], ["Se", "4c", 0, 0.3517, 0.25], ["O", "8f", 0, 0.2444, 0.0406], ["O", "8g", 0.2472, 0.4717, 0.25]], "relaxed_in": "r²SCAN", "starting_structure": "a calculated one from the Materials Project"}, "ground_state": {"method": "r²SCAN", "program": "dft", "energy_above_hull_meV_per_atom": 0, "magnetic_order": "none"}, "notes_on_the_results": {"notes": ["The bands are r²SCAN's, corrected by a fit to HSE06's own levels at 42 k-points. Near the edges the fit misses a point that is left out of it by about 8 meV, on average.", "The bands have a gap of 5.34 eV, against a gap of 4.03 eV in r²SCAN with spin–orbit coupling.", "Within 0.3 eV of their top, the valence bands have maxima at the zone-boundary point k = (0, 1, 0) (one valley) and at the zone-boundary point k = (0, 0, 0.5) (one valley, shared by 2 bands, 0.10 eV lower). Here k is in the reciprocal axes of the conventional cell. Valleys with a barrier of under 15 meV between them count as one.", "The highest power factor is sought among the dopings of 10¹⁷ to 10²¹ per cm³ that give the coefficient the carriers' own sign, and leave the Fermi level within 0.5 eV of the gap. At 300, 600 and 900 K it is still rising at one of those limits."], "on_the_method": {"known_error": "In our only tests with gaps over 1 eV in r²SCAN, on three oxides and TiCoSb, whose gaps reach 2.2 eV, it fell short of all 14 measured coefficients, typically by a third."}}, "run_times": {"this_property": ["r²SCAN+SOC single point with band energies, 4 runs (12 atoms, 60 k-points): from 7 s (bands at 12 k-points) to 19 s (bands at 123 k-points) on 16 vCPUs (AMD EPYC), summing to 52 s.", "Gaussian-process model of a hybrid's correction to the bands, 3 runs: 1 to 2 s each on 4 vCPUs (AMD EPYC), summing to 4 s.", "HSE06+SOC single point with band energies, 2 runs (12 atoms, 36 k-points, light settings): 75 s (bands at 12 k-points) and 79 s (bands at 18 k-points) on 16 vCPUs (AMD EPYC).", "BoltzTraP2, band interpolation and Boltzmann transport (12 atoms, 9 bands, 173 irreducible k-points): 7 s on 4 vCPUs (AMD EPYC).", "BoltzTraP2, band interpolation and search for valleys (12 atoms, 9 bands, 173 irreducible k-points): 4 s on 4 vCPUs (AMD EPYC).", "Together these used 56 vCPU-minutes."]}}